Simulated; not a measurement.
{"formula": "FeNi3Rh", "space_group": "P1", "property": "plasma frequency and Fermi velocity", "method": {"name": "r²SCAN", "program": "The DFT code and BoltzTraP2 26.3.1", "known_error": "In our tests on 28 metals, its plasma frequencies missed the measured ones by 13% in the median and were mostly too high, most of all in the magnets Fe and FeSn, at 1.7 and 2.6 times the measured."}, "notes": ["The sums over the Fermi surface are at 300 K, without spin–orbit coupling. The plasma frequency is Drude's, unscreened. All electrons are taken to have one mean free path λ, which isn't calculated. Correlations that make electrons heavier are left out.", "These are the figures of the magnetic order that is given, and can change much with that order.", "The remaining notes are on the crystal's structure and ground state.", "r²SCAN puts the magnetic metals Cr, Fe and Co too low in energy beside many of their compounds, so one that has been made can seem unstable, most of all where that element is among its competing phases.", "r²SCAN can give a metal moments that are too large, or that the real one lacks, and can choose the wrong order."], "caution": "Some of these results are doubtful; see the notes after them.", "values": {"plasma_frequency_eV": 4.55, "rms_fermi_velocity_1e5_m_per_s": 3.36, "resistivity_times_mean_free_path_1e-16_ohm_m2": 10.7, "lowest_plasma_frequency_eV": 4.14, "highest_plasma_frequency_eV": 4.94, "resistivity_times_mean_free_path_along_best_axis_1e-16_ohm_m2": 8.95, "resistivity_times_mean_free_path_along_worst_axis_1e-16_ohm_m2": 12.4, "spin_polarisation_of_current_percent": 55}, "structure": {"cell": {"a": 4.392, "b": 5.089, "c": 5.695, "alpha": 103.09, "beta": 96.94, "gamma": 106.98}, "sites": [["Fe", "1a", 0, 0, 0], ["Fe", "1a", 0.1921, 0.3973, 0.4123], ["Ni", "1a", 0.1979, 0.9086, 0.405], ["Ni", "1a", 0.3915, 0.2911, 0.8049], ["Ni", "1a", 0.3942, 0.8054, 0.8073], ["Ni", "1a", 0.5943, 0.1963, 0.1994], ["Ni", "1a", 0.7908, 0.0984, 0.6073], ["Ni", "1a", 0.9967, 0.489, 0.0063], ["Rh", "1a", 0.5935, 0.6995, 0.1989], ["Rh", "1a", 0.7968, 0.5966, 0.6085]], "relaxed_in": "r²SCAN", "starting_structure": "a calculated one from the Alexandria database"}, "ground_state": {"method": "r²SCAN", "program": "dft", "energy_above_hull_meV_per_atom": 50, "magnetic_order": "ferromagnetic"}, "notes_on_the_results": {"notes": ["The plasma frequency is 4.94 eV at 21° from the normal to the ac plane, 4.55 at 7° from the normal to the bc plane and 4.14 at 14° from c, with a root mean square of 4.55.", "The resistivity times λ is 8.95 × 10⁻¹⁶ Ω m² at 18° from the normal to the ac plane, 11.4 at 16° from the normal to the bc plane and 12.4 at 17° from c, with a harmonic mean of 10.7.", "The mean plasma frequency is 4.01 eV for the majority spin and 2.16 eV for the minority spin, which add in squares. In these sums the two spins have 0.16 and 0.66 states per eV and atom, with root-mean-square velocities of 6.71 and 1.78 × 10⁵ m/s. With one relaxation time, the current's spin polarisation is 55%, in favour of the majority spin.", "A check of the slopes at some points suggests that the interpolation makes the plasma frequency about 4% too low.", "The remaining notes are on the crystal's structure and ground state.", "The ground state leaves out spin–orbit coupling, which is strong on Rh, and can change or remove the moments, and with them the order and any gap."]}, "run_times": {"this_property": ["r²SCAN single point with band energies, 35 runs (10 atoms, 800 k-points, spin-polarised): from 82 s (bands at 304 k-points) to 6.8 min (bands at 372 k-points) on 16 vCPUs, summing to 76 min.", "BoltzTraP2, band interpolation and Boltzmann transport, 3 runs (10 atoms, 16 bands): from 22 s (338 irreducible k-points) to 58 s (2,648 irreducible k-points) on 4 vCPUs (Intel Xeon), summing to 1.8 min.", "BoltzTraP2, band interpolation and Boltzmann transport (10 atoms, 16 bands, 7,804 irreducible k-points): 2.8 min on 32 vCPUs (Intel Xeon).", "Together these used 22 vCPU-hours."]}}